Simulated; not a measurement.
{"formula": "NiAl2O4", "space_group": "Imma", "property": "electronic permittivity and Born charges", "method": {"name": "HSE06 perturbation theory, with the ions held, on the structure from r²SCAN+U (U = 2.4 eV on Ni), in its magnetic order", "program": "dft", "known_error": "In our tests of HSE06 on 15 magnetic insulators, beside four in which it gave no value or didn't finish, the electronic permittivity was typically 6% from the measured one, and no crystal's mean error was much over 10%, except in two compounds of Eu, whose values were 20 and 51% too high."}, "notes": ["The indices and the reflectance, at normal incidence, hold well below the gap and above the vibrations, and the polarisability is by Clausius and Mossotti's relation. A single permittivity is a mean over directions, and the single index and the reflectance follow from the mean electronic permittivity. The principal indices are listed lowest first, and the birefringence is their spread.", "Tensors have x along a and y in the plane of a and b, and a Born tensor is that of the atom at its site's listed position, with a row for each direction of the field. An element's sites are numbered in the structure's order.", "The structure's stability wasn't tested in HSE06.", "The remaining notes are on the crystal's structure and ground state.", "In our tests on oxides of divalent Mn or Ni, the gap in r²SCAN with a U was mostly too narrow, by up to 1.8 eV.", "r²SCAN+U can choose the wrong magnetic order, or give one to a crystal that really has none."], "caution": "The crystal's structure or ground state is in some doubt; see the notes after the results.", "values": {"electronic_permittivity": 3.36, "refractive_index": 1.83, "principal_refractive_indices": [1.828, 1.835, 1.836], "birefringence": 0.008, "reflectance_below_the_gap": 0.086, "electronic_polarisability_Å3_per_formula_unit": 6.84, "electronic_permittivity_tensor": [[3.37, 0, 0], [0, 3.37, 0], [0, 0, 3.34]], "born_charges_e": [{"site": "Ni", "mean": 1.85, "tensor": [[1.92, 0, 0.13], [0, 1.86, 0], [0.11, 0, 1.77]]}, {"site": "Al1", "mean": 3.01, "tensor": [[2.85, 0, 0], [0, 3.12, 0.26], [0, 0.25, 3.06]]}, {"site": "Al2", "mean": 2.96, "tensor": [[2.91, 0, 0], [0, 3.01, 0], [0, 0, 2.95]]}, {"site": "O1", "mean": -1.94, "tensor": [[-1.77, 0, 0], [0, -2.16, 0.21], [0, 0.13, -1.88]]}, {"site": "O2", "mean": -1.97, "tensor": [[-2.07, 0, 0.18], [0, -1.83, 0], [0.25, 0, -2.01]]}]}, "measured": ["Measured on Ni(AlO2)2 (Fd-3m): refractive index 1.875 (at 589 nm)."], "structure": {"cell": {"a": 5.627, "b": 5.735, "c": 8.066}, "sites": [["Ni", "4c", 0.25, 0.25, 0.25], ["Al", "4a", 0, 0, 0], ["Al", "4e", 0, 0.25, 0.6328], ["O", "8h", 0, 0.0029, 0.7662], ["O", "8i", 0.2347, 0.25, 0.9961]], "relaxed_in": "r²SCAN+U (U = 2.4 eV on Ni)", "starting_structure": "a calculated one from the Alexandria database"}, "ground_state": {"method": "r²SCAN+U", "program": "dft", "energy_above_hull_meV_per_atom": 20, "magnetic_order": "antiferromagnetic"}, "notes_on_the_results": {"notes": ["The remaining notes are on the crystal's structure and ground state.", "The crystal lies 20 meV per atom above another structure of this formula, one from OQMD in space group P4_122."]}, "run_times": {"this_property": ["HSE06 single point (28 atoms, 12 k-points, spin-polarised): 22 s on 16 vCPUs (Intel Xeon).", "HSE06 DFPT permittivity and Born charges with their ground state (28 atoms, 12 k-points, further k-points of its own for the field's response, spin-polarised): 6.4 min on 16 vCPUs (Intel Xeon).", "Together these used 1.8 vCPU-hours."]}}